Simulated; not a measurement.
{"formula": "GeRuS", "space_group": "Pmn2_1", "property": "effective masses", "method": {"name": "r²SCAN without spin–orbit coupling or phonons, as the bare bands' conductivity masses, averaged over each edge's carriers at 300 K", "program": "The DFT code and BoltzTraP2 26.3.1", "known_error": "We have no test on the edges of a gap that may lie between d levels, whose masses depend strongly on the functional."}, "notes": ["A carrier's mass is the harmonic mean over directions.", "The distance to the next band is the least at one k-point, among the states within 0.1 eV of the edge.", "Coordinates of k are in the reciprocal axes of the conventional cell."], "caution": "Some of these results are doubtful; see the notes after them.", "structure": {"cell": {"a": 8.892, "b": 6.09, "c": 5.286}, "sites": [["Ge", "2a", 0, 0.1053, 0], ["Ge", "4b", 0.1599, 0.6051, 0.1683], ["Ru", "2a", 0, 0.7513, 0.811], ["Ru", "4b", 0.1678, 0.2412, 0.3454], ["S", "2a", 0, 0.3654, 0.657], ["S", "4b", 0.1737, 0.869, 0.5116]], "relaxed_in": "r²SCAN", "starting_structure": "a calculated one from the Alexandria database"}, "values": {"electron_mass_mₑ": 1.5, "electron_masses_by_direction_mₑ": {"along a": 1.1, "along c": 1.3, "along b": 3.5}, "electron_density_of_states_mass_mₑ": 2.8, "effective_density_of_conduction_states_at_300_K_per_cm3": 1.2e+20, "conduction_bottom_at": "near k = (0.2, 0, 0)", "distance_to_the_next_conduction_band_eV": 0.04, "hole_mass_mₑ": 1.4, "hole_masses_by_direction_mₑ": {"along c": 0.79, "along b": 1.8, "along a": 2.6}, "hole_density_of_states_mass_mₑ": 2.5, "effective_density_of_valence_states_at_300_K_per_cm3": 9.9e+19, "valence_top_at": "near k = (0.33, 0.5, 0)", "distance_to_the_next_valence_band_eV": 0.0}, "ground_state": {"method": "r²SCAN", "program": "dft", "energy_above_hull_meV_per_atom": 0, "magnetic_order": "none"}, "notes_on_the_results": {"notes": ["The gap of these bands, 0.76 eV, is well under HSE06's with spin–orbit coupling, 1.35, but HSE06 can overstate the gaps of such compounds, so either may be the nearer.", "The remaining notes are on the crystal's structure and ground state.", "At its size, the gap in r²SCAN is typically 20 to 40% too narrow, by our tests, and can be under half the real one."]}, "run_times": {"this_property": ["r²SCAN single point with band energies, 6 runs (18 atoms, 90 k-points): from 35 s (bands at 59 k-points) to 59 s (bands at 320 k-points) on 16 vCPUs, summing to 4.9 min.", "r²SCAN single point with band energies (18 atoms, 90 k-points, bands at 2 k-points): 35 s on 4 vCPUs (AMD EPYC).", "BoltzTraP2, band interpolation and Boltzmann transport (18 atoms, 10 bands, 545 irreducible k-points): 12 s on 4 vCPUs (AMD EPYC).", "Together these used 81 vCPU-minutes."]}}